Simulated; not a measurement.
{"formula": "BaYb2CuO5", "space_group": "Pnma", "property": "electric field gradients and quadrupole couplings", "method": {"name": "r²SCAN+U (U = 3 eV on Cu)", "program": "dft", "known_error": "In our tests on 74 crystals, none a known magnet or with a U, 83 quadrupole couplings lay typically 10% from the measured ones, but small ones can be far off, and in four salts with nearly degenerate d orbitals Fe's Mössbauer splittings were mostly 1.6 to 3 times too large."}, "notes": ["The gradients are for atoms at rest. Vzz is the tensor's principal value of largest size. A coupling is the size of eQVzz/h, for the isotope's tabulated quadrupole moment Q (Stone, IAEA, INDC(NDS)-0833, 2021). A site's number counts its element's sites in the structure's order.", "Spin–orbit coupling is left out, which can move the gradients at and beside Yb. In our tests it moved some heavy elements' by next to nothing, and Bi's in Bi₂Se₃ by over half.", "The gradients are those of the magnetic state, whose order, uneven filling of the orbitals or slight distortion can give a site a gradient or an asymmetry that the structure's symmetry forbids. Where it makes a site's atoms differ, the largest is given. An NQR line leaves out the hyperfine field of that order, which would split it.", "The remaining notes are on the crystal's structure and ground state.", "r²SCAN binds trivalent Yb too weakly, by about 0.6 eV for each Yb atom beyond its usual error, and divalent YbCl₂ by 0.4, in our tests against measurement. It also puts Yb's filled 4f levels too high, which narrows the gap of a compound of divalent Yb or closes it.", "Beside the open 4f shell of trivalent Ce, Eu or Yb, the gap in r²SCAN+U usually opens at the 4f levels, and was 4 to 8 times too narrow in our tests on five oxides.", "r²SCAN+U can choose the wrong magnetic order, or give one to a crystal that really has none."], "caution": "Some of these results are doubtful; see the notes after them.", "structure": {"cell": {"a": 12.041, "b": 5.602, "c": 7.069}, "sites": [["Ba", "4c", 0.0961, 0.25, 0.0703], ["Yb", "4c", 0.2126, 0.25, 0.6165], ["Yb", "4c", 0.4263, 0.25, 0.8971], ["Cu", "4c", 0.34, 0.25, 0.2852], ["O", "4c", 0.3992, 0.25, 0.5844], ["O", "8d", 0.0679, 0.5049, 0.6626], ["O", "8d", 0.228, 0.0026, 0.359]], "relaxed_in": "r²SCAN+U (U = 3 eV on Cu)", "starting_structure": "a measured one from the Crystallography Open Database"}, "values": {"sites": {"Ba": {"Vzz_1e21_V_per_m2": 10.7, "asymmetry": 0.08, "isotope": "137Ba", "quadrupole_coupling_size_MHz": 61.1, "highest_NQR_line_MHz": 30.6}, "Yb1": {"Vzz_1e21_V_per_m2": null}, "Yb2": {"Vzz_1e21_V_per_m2": null}, "Cu": {"Vzz_1e21_V_per_m2": -13.1, "asymmetry": 0.03, "Vzz_axis": "at 82° to its shortest bond (to O)", "isotope": "63Cu", "quadrupole_coupling_size_MHz": 69.9, "highest_NQR_line_MHz": 34.9}, "O1": {"Vzz_1e21_V_per_m2": -1.69, "asymmetry": 0.74, "isotope": "17O", "quadrupole_coupling_size_MHz": 1.05, "highest_NQR_line_MHz": 0.289}, "O2": {"Vzz_1e21_V_per_m2": 4.96, "asymmetry": 0.23, "isotope": "17O", "quadrupole_coupling_size_MHz": 3.07, "highest_NQR_line_MHz": 0.911}, "O3": {"Vzz_1e21_V_per_m2": 4.77, "asymmetry": 0.11, "isotope": "17O", "quadrupole_coupling_size_MHz": 2.95, "highest_NQR_line_MHz": 0.884}}}, "ground_state": {"method": "r²SCAN+U", "program": "dft", "energy_above_hull_meV_per_atom": 0, "magnetic_order": "antiferromagnetic"}, "notes_on_the_results": {"notes": ["In 10²¹ V/m², Vzz comes out as −10.3 (asymmetry 0.26) at Yb1 and −9.3 (asymmetry 0.28) at Yb2. That isn't given as a value, since the f shell may be partly filled, and this calculation can't be relied on for which of its orbitals are filled.", "Among the atoms of Cu, Vzz lies along 2 different directions.", "By Löwdin's projections, Cu's d orbitals hold 9.32 electrons, and dxy + dx²−y² − (dxz + dyz)/2 − dz² is −0.56, with z along the axis of Vzz. These counts move charge from anions to cations, so they compare only between sites with like neighbours, and to about 0.03 electron. A positive imbalance makes Vzz more positive, but uneven p orbitals, which aren't counted, often outweigh it.", "The remaining notes are on the crystal's structure and ground state.", "One compound that might be among its lowest competing phases, Ba₄YbCu₃O₉ (from the Materials Project, space group Pm-3n, with 34 atoms in its primitive cell), went uncalculated, so the energy above the hull may be too low.", "The electrons with a U may settle in several states, and this is the lowest that a search found in this cell."]}, "run_times": {"this_property": ["r²SCAN+U single point with electric field gradients, with its SCF unconverged (72 atoms, 48 k-points, spin-polarised): 23 min on 16 vCPUs (AMD EPYC).", "r²SCAN+U single point with electric field gradients (72 atoms, 48 k-points, spin-polarised): 9.8 min on 32 vCPUs (Intel Xeon).", "r²SCAN+U single point (72 atoms, 48 k-points, spin-polarised): 34 min on 32 vCPUs (Intel Xeon).", "Together these used 29 vCPU-hours."]}}